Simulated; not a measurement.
{"series": "Core levels after adsorption of RuO4 on the bare (100) faces of cubic nitrides and carbides", "what_changes": "the compound", "about": "These values are gathered from the members' own records, and the series may have further members that aren't given here. A pair of members is compared in the methods that have both. The methods disagree on it if two put it in opposite orders, each by more than any stated margin, and it's otherwise too close to tell if one is within that margin. Signs are counted likewise. A percentage is null where the mean size is within the margin. Agreement between methods doesn't show that they're right.", "quantities": [{"quantity": "Ru 3d5/2 binding energy from the Fermi level, in eV", "methods_and_checks": ["Plane-wave PAW DFT in VASP 6.6.1, as the difference of total energies with and without a core hole, corrected on a surface for the hole's periodic images. Each functional takes the same structure, which r²SCAN+rVV10 in our DFT code relaxed, mostly from a learned potential's proposal. Each element's binding energies are tied to one measured line, so the functionals' agreement on their size shows little, and it's their changes between members that test them. The runs have a frozen core, and on our test molecules r²SCAN's 2p shifts of Al, Si, P and S were on average 6 to 7% larger than all-electron PySCF's, by up to 0.6 eV, and some metals' were off by as large a share or more. A small shift whose initial- and final-state parts nearly cancel can be off by a larger one. A member with unlike atoms of an element gives the sort that its note names. Unless the quantity names an element, that atom can be of another element from one member to the next, as the one that binds comes first. Outside metals each face has its own zero, its vacuum level, so a change of binding energy between faces includes that of their potentials, and spectra wouldn't show it as it stands. Members can differ in their site and coverage, and their own records have the known errors."], "members": [{"member": "bare TiN(100)", "note": "3d5/2 of Ru in RuO4, bonded to 4 O, and to N of the surface; its own record has a doubt; its sort is unchecked against measurements", "r²SCAN": 280.48, "RPBE": 280.4, "PBEsol": 280.39}, {"member": "bare cubic TaN(100), distorted", "note": "3d5/2 of Ru in RuO4, bonded to 4 O, and to N of the surface; its own record has a doubt; its sort is unchecked against measurements. Here the slab is probably too thin or too distorted, so Ta's lines may be off by 0.8 eV, which can be most of a shift, and others are less sure.", "r²SCAN": 279.64, "RPBE": 279.64, "PBEsol": 279.64}], "agreement": {"margin": 0.1, "all methods": {"on_each_member's_sign": {"agree": 2, "disagree": 0}, "on_each_pair's_order": {"agree": 1, "disagree": 0}}, "RPBE against r²SCAN": {"on_each_member's_sign": {"agree": 2, "disagree": 0}, "on_each_pair's_order": {"agree": 1, "disagree": 0}, "mean_difference": -0.04, "mean_absolute_difference_as_percent_of_the_mean_size": 0.0, "mean_absolute_difference_in_changes_between_members_as_percent_of_their_mean_size": 9.5}, "PBEsol against r²SCAN": {"on_each_member's_sign": {"agree": 2, "disagree": 0}, "on_each_pair's_order": {"agree": 1, "disagree": 0}, "mean_difference": -0.045, "mean_absolute_difference_as_percent_of_the_mean_size": 0.0, "mean_absolute_difference_in_changes_between_members_as_percent_of_their_mean_size": 10.7}}}, {"quantity": "shift from free RuO4's Ru bonded to 4 O, in eV", "methods_and_checks": ["Plane-wave PAW DFT in VASP 6.6.1, as the difference of total energies with and without a core hole, corrected on a surface for the hole's periodic images. Each functional takes the same structure, which r²SCAN+rVV10 in our DFT code relaxed, mostly from a learned potential's proposal. Each element's binding energies are tied to one measured line, so the functionals' agreement on their size shows little, and it's their changes between members that test them. The runs have a frozen core, and on our test molecules r²SCAN's 2p shifts of Al, Si, P and S were on average 6 to 7% larger than all-electron PySCF's, by up to 0.6 eV, and some metals' were off by as large a share or more. A small shift whose initial- and final-state parts nearly cancel can be off by a larger one. A member with unlike atoms of an element gives the sort that its note names. Unless the quantity names an element, that atom can be of another element from one member to the next, as the one that binds comes first. Outside metals each face has its own zero, its vacuum level, so a change of binding energy between faces includes that of their potentials, and spectra wouldn't show it as it stands. Members can differ in their site and coverage, and their own records have the known errors."], "members": [{"member": "bare TiN(100)", "note": "3d5/2 of Ru in RuO4, bonded to 4 O, and to N of the surface; counted from free RuO4's Ru bonded to 4 O; its own record has a doubt; its sort is unchecked against measurements", "r²SCAN": -12.46, "RPBE": -11.85, "PBEsol": -11.55}, {"member": "bare cubic TaN(100), distorted", "note": "3d5/2 of Ru in RuO4, bonded to 4 O, and to N of the surface; counted from free RuO4's Ru bonded to 4 O; its own record has a doubt; its sort is unchecked against measurements. Here the slab is probably too thin or too distorted, so Ta's lines may be off by 0.8 eV, which can be most of a shift, and others are less sure.", "r²SCAN": -12.73, "RPBE": -12.06, "PBEsol": -11.72}], "agreement": {"margin": 0.1, "all methods": {"on_each_member's_sign": {"agree": 2, "disagree": 0}, "on_each_pair's_order": {"agree": 1, "disagree": 0}}, "RPBE against r²SCAN": {"on_each_member's_sign": {"agree": 2, "disagree": 0}, "on_each_pair's_order": {"agree": 1, "disagree": 0}, "mean_difference": 0.64, "mean_absolute_difference_as_percent_of_the_mean_size": 5.1, "mean_absolute_difference_in_changes_between_members_as_percent_of_their_mean_size": 22.2}, "PBEsol against r²SCAN": {"on_each_member's_sign": {"agree": 2, "disagree": 0}, "on_each_pair's_order": {"agree": 1, "disagree": 0}, "mean_difference": 0.96, "mean_absolute_difference_as_percent_of_the_mean_size": 7.6, "mean_absolute_difference_in_changes_between_members_as_percent_of_their_mean_size": 37.0}}}, {"quantity": "O 1s binding energy from the Fermi level, in eV", "methods_and_checks": ["Plane-wave PAW DFT in VASP 6.6.1, as the difference of total energies with and without a core hole, corrected on a surface for the hole's periodic images. Each functional takes the same structure, which r²SCAN+rVV10 in our DFT code relaxed, mostly from a learned potential's proposal. Each element's binding energies are tied to one measured line, so the functionals' agreement on their size shows little, and it's their changes between members that test them. The runs have a frozen core, and on our test molecules r²SCAN's 2p shifts of Al, Si, P and S were on average 6 to 7% larger than all-electron PySCF's, by up to 0.6 eV, and some metals' were off by as large a share or more. A small shift whose initial- and final-state parts nearly cancel can be off by a larger one. A member with unlike atoms of an element gives the sort that its note names. Unless the quantity names an element, that atom can be of another element from one member to the next, as the one that binds comes first. Outside metals each face has its own zero, its vacuum level, so a change of binding energy between faces includes that of their potentials, and spectra wouldn't show it as it stands. Members can differ in their site and coverage, and their own records have the known errors."], "members": [{"member": "bare TiN(100)", "note": "1s of O in RuO4, bonded to Ru, and to Ti of the surface; its own record has a doubt; its sort is unchecked against measurements", "r²SCAN": 529.32, "RPBE": 529.37, "PBEsol": 529.54}, {"member": "bare cubic TaN(100), distorted", "note": "1s of O in RuO4, bonded to Ru, and to Ta of the surface; its own record has a doubt; its sort is unchecked against measurements. Here the slab is probably too thin or too distorted, so Ta's lines may be off by 0.8 eV, which can be most of a shift, and others are less sure.", "r²SCAN": 530.13, "RPBE": 530.16, "PBEsol": 530.33}], "agreement": {"margin": 0.1, "all methods": {"on_each_member's_sign": {"agree": 2, "disagree": 0}, "on_each_pair's_order": {"agree": 1, "disagree": 0}}, "RPBE against r²SCAN": {"on_each_member's_sign": {"agree": 2, "disagree": 0}, "on_each_pair's_order": {"agree": 1, "disagree": 0}, "mean_difference": 0.04, "mean_absolute_difference_as_percent_of_the_mean_size": 0.0, "mean_absolute_difference_in_changes_between_members_as_percent_of_their_mean_size": 2.5}, "PBEsol against r²SCAN": {"on_each_member's_sign": {"agree": 2, "disagree": 0}, "on_each_pair's_order": {"agree": 1, "disagree": 0}, "mean_difference": 0.21, "mean_absolute_difference_as_percent_of_the_mean_size": 0.0, "mean_absolute_difference_in_changes_between_members_as_percent_of_their_mean_size": 2.5}}}, {"quantity": "shift from free RuO4's O bonded to Ru, in eV", "methods_and_checks": ["Plane-wave PAW DFT in VASP 6.6.1, as the difference of total energies with and without a core hole, corrected on a surface for the hole's periodic images. Each functional takes the same structure, which r²SCAN+rVV10 in our DFT code relaxed, mostly from a learned potential's proposal. Each element's binding energies are tied to one measured line, so the functionals' agreement on their size shows little, and it's their changes between members that test them. The runs have a frozen core, and on our test molecules r²SCAN's 2p shifts of Al, Si, P and S were on average 6 to 7% larger than all-electron PySCF's, by up to 0.6 eV, and some metals' were off by as large a share or more. A small shift whose initial- and final-state parts nearly cancel can be off by a larger one. A member with unlike atoms of an element gives the sort that its note names. Unless the quantity names an element, that atom can be of another element from one member to the next, as the one that binds comes first. Outside metals each face has its own zero, its vacuum level, so a change of binding energy between faces includes that of their potentials, and spectra wouldn't show it as it stands. Members can differ in their site and coverage, and their own records have the known errors."], "members": [{"member": "bare TiN(100)", "note": "1s of O in RuO4, bonded to Ru, and to Ti of the surface; counted from free RuO4's O bonded to Ru; its own record has a doubt; its sort is unchecked against measurements", "r²SCAN": -7.29, "RPBE": -7.15, "PBEsol": -6.97}, {"member": "bare cubic TaN(100), distorted", "note": "1s of O in RuO4, bonded to Ru, and to Ta of the surface; counted from free RuO4's O bonded to Ru; its own record has a doubt; its sort is unchecked against measurements. Here the slab is probably too thin or too distorted, so Ta's lines may be off by 0.8 eV, which can be most of a shift, and others are less sure.", "r²SCAN": -5.91, "RPBE": -5.81, "PBEsol": -5.6}], "agreement": {"margin": 0.1, "all methods": {"on_each_member's_sign": {"agree": 2, "disagree": 0}, "on_each_pair's_order": {"agree": 1, "disagree": 0}}, "RPBE against r²SCAN": {"on_each_member's_sign": {"agree": 2, "disagree": 0}, "on_each_pair's_order": {"agree": 1, "disagree": 0}, "mean_difference": 0.12, "mean_absolute_difference_as_percent_of_the_mean_size": 1.8, "mean_absolute_difference_in_changes_between_members_as_percent_of_their_mean_size": 2.9}, "PBEsol against r²SCAN": {"on_each_member's_sign": {"agree": 2, "disagree": 0}, "on_each_pair's_order": {"agree": 1, "disagree": 0}, "mean_difference": 0.315, "mean_absolute_difference_as_percent_of_the_mean_size": 4.8, "mean_absolute_difference_in_changes_between_members_as_percent_of_their_mean_size": 0.7}}}, {"quantity": "shift from the substrate's own line, of a surface atom that the species has changed, in eV", "methods_and_checks": ["Plane-wave PAW DFT in VASP 6.6.1, as the difference of total energies with and without a core hole, corrected on a surface for the hole's periodic images. Each functional takes the same structure, which r²SCAN+rVV10 in our DFT code relaxed, mostly from a learned potential's proposal. Each element's binding energies are tied to one measured line, so the functionals' agreement on their size shows little, and it's their changes between members that test them. The runs have a frozen core, and on our test molecules r²SCAN's 2p shifts of Al, Si, P and S were on average 6 to 7% larger than all-electron PySCF's, by up to 0.6 eV, and some metals' were off by as large a share or more. A small shift whose initial- and final-state parts nearly cancel can be off by a larger one. A member with unlike atoms of an element gives the sort that its note names. Unless the quantity names an element, that atom can be of another element from one member to the next, as the one that binds comes first. Outside metals each face has its own zero, its vacuum level, so a change of binding energy between faces includes that of their potentials, and spectra wouldn't show it as it stands. Members can differ in their site and coverage, and their own records have the known errors."], "members": [{"member": "bare TiN(100)", "note": "2p3/2 of surface Ti bonded to 5 N, and to O of the species; its own record has a doubt; its sort is unchecked against measurements", "r²SCAN": 0.53, "RPBE": 0.43, "PBEsol": 0.4}, {"member": "bare cubic TaN(100), distorted", "note": "4f7/2 of surface Ta bonded to 5 N, and to O of the species; its own record has a doubt; its sort is unchecked against measurements. Here the slab is probably too thin or too distorted, so Ta's lines may be off by 0.8 eV, which can be most of a shift, and others are less sure.", "r²SCAN": 0.49, "RPBE": 0.36, "PBEsol": 0.33}], "agreement": {"margin": 0.1, "all methods": {"on_each_member's_sign": {"agree": 2, "disagree": 0}, "on_each_pair's_order": {"agree": 0, "disagree": 0, "too_close_to_tell": 1}}, "RPBE against r²SCAN": {"on_each_member's_sign": {"agree": 2, "disagree": 0}, "on_each_pair's_order": {"agree": 0, "disagree": 0, "too_close_to_tell": 1}, "mean_difference": -0.115, "mean_absolute_difference_as_percent_of_the_mean_size": 22.5, "mean_absolute_difference_in_changes_between_members_as_percent_of_their_mean_size": null}, "PBEsol against r²SCAN": {"on_each_member's_sign": {"agree": 2, "disagree": 0}, "on_each_pair's_order": {"agree": 0, "disagree": 0, "too_close_to_tell": 1}, "mean_difference": -0.145, "mean_absolute_difference_as_percent_of_the_mean_size": 28.4, "mean_absolute_difference_in_changes_between_members_as_percent_of_their_mean_size": null}}}]}